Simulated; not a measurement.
{"formula": "K2MnU2S6", "space_group": "C2/m", "property": "magnetic ground state among collinear orders", "method": {"name": "r²SCAN+rVV10", "program": "dft", "known_error": "On compounds of Ce, Yb and the actinides in our tests, it told rightly whether a magnet has a net moment or is an antiferromagnet in 29 of 41, and gave moments to 30 of 43 that have no magnetic order. Its competing phases and elements may have used any of our builds. Put on one zero, their energies agreed within 0.13 meV per atom in nine of ten, but about one magnetic run in fifty ended in another state."}, "notes": ["The moments are spins alone, and a site's is that within a sphere whose radius is about 0.4 of its atom's shortest bond.", "A label such as S1 counts that element's sites, in the structure's order.", "The values with spin–orbit coupling rest on a further run, with no atom moved and the spins started along c. All the others leave it out. A small change in an actinide's spin doesn't show that the coupling matters little.", "The polarisation is averaged over about 0.1 eV.", "A partly filled 5f shell has several states in r²SCAN, and a calculation can end in one that is up to 0.1 eV per atom above the lowest, with another gap and another ranking of the magnetic orders.", "The moments on uranium are the spins alone, without the orbital moment, which opposes the spin and is usually as large or larger. The real moments on uranium, and their order, may be quite different, or they may vanish.", "r²SCAN+rVV10 can give a metal moments that are too large, or that the real one lacks, and can choose the wrong order."], "caution": "Some of these results are doubtful; see the notes after them.", "structure": {"cell": {"a": 6.796, "b": 11.802, "c": 7.718, "beta": 106.79}, "sites": [["K", "4g", 0, 0.1635, 0], ["Mn", "2c", 0, 0, 0.5], ["U", "4h", 0, 0.3345, 0.5], ["S", "4i", 0.2587, 0, 0.3083], ["S", "8j", 0.2296, 0.167, 0.6975]], "relaxed_in": "r²SCAN+rVV10", "starting_structure": "a calculated one from the Alexandria database"}, "values": {"magnetic_order": "ferromagnetic", "kind_of_order_is_decided_in_this_method": false, "net_moment_μB_per_formula_unit": 9.0, "magnetisation_T": 0.35, "site_moments_μB": {"Mn": 4.38, "U": 1.96, "S1": -0.04, "S2": -0.04}, "spin_polarisation_at_fermi_level_percent": 100, "whole_band_gap_of_the_insulating_spin_eV": 3.11, "with_spin_orbit": {"sizes_of_spin_moments_μB": {"Mn": 4.38, "U": 1.81}, "net_spin_moment_μB_per_formula_unit": 8.76}, "without_it_on_the_same_k_points": {"sizes_of_spin_moments_μB": {"Mn": 4.38, "U": 1.96}, "net_spin_moment_μB_per_formula_unit": 9.0}, "list_of_orders": [{"order": "parallel spins", "energy_meV_per_magnetic_atom": 0}, {"order": "spins opposed in none of the U–U pairs at 3.91 Å, none of the Mn–U pairs at 3.92 Å, none of the U–U pairs at 3.94 Å and half of the Mn–Mn pairs at 7.72 Å", "energy_meV_per_magnetic_atom": 0.0}, {"order": "spins opposed in none of the U–U pairs at 3.91 Å, none of the Mn–U pairs at 3.92 Å, none of the U–U pairs at 3.94 Å and all of the Mn–Mn pairs at 7.72 Å", "energy_meV_per_magnetic_atom": 0.0}, {"order": "Mn opposed to U (spins opposed in none of the U–U pairs at 3.91 Å, all of the Mn–U pairs at 3.92 Å, none of the U–U pairs at 3.94 Å and none of the Mn–Mn pairs at 7.72 Å)", "energy_meV_per_magnetic_atom": 10.9}, {"order": "spins opposed in all of the U–U pairs at 3.91 Å, half of the Mn–U pairs at 3.92 Å, all of the U–U pairs at 3.94 Å and none of the Mn–Mn pairs at 7.72 Å", "energy_meV_per_magnetic_atom": 72}]}, "ground_state": {"method": "r²SCAN+rVV10", "program": "dft", "energy_above_hull_meV_per_atom": 39}, "notes_on_the_results": {"notes": ["By their coarse meshes of k-points, the list's energies can be several meV off.", "The magnetic order is undecided, since the lowest states are too close to rank with confidence. One of them has opposed spins and no net moment, and the values are for another.", "This is the lowest state found from 14 collinear starts. The list's distances and energies, per Mn or U atom, are from rougher runs with fewer k-points, on the structure relaxed from parallel spins. With the full k-points, and relaxed only where that promised a gain, the best other state (spins opposed in none of the U–U pairs at 3.91 Å, none of Mn–U at 3.92 Å, none of U–U at 3.94 Å and all of Mn–Mn at 7.72 Å) lies within 0.1 meV per Mn or U atom of it. An order that turns over less often, as with two layers up and two down, or unevenly, as with one spin in four, lies closer to parallel spins, at 0.0 meV per Mn or U atom with the full k-points, but isn't counted as the best other state. The list leaves out further states, from +10.8 up.", "It is a half-metal, with its gap in the minority spin. r²SCAN puts the filled 5f levels of uranium too high and the empty ones too low, which can close a gap, and then makes its magnetic order and spin polarisation unreliable.", "The ground state's bands, in r²SCAN+rVV10, touch or overlap only slightly, and that functional can close a real gap."]}}